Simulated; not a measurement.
{"formula": "RbBaMnO4", "space_group": "Pnma", "property": "effective masses", "method": {"name": "r²SCAN+U without spin–orbit coupling or phonons, as the bare bands' conductivity masses, averaged over each edge's carriers at 300 K", "program": "The DFT code and BoltzTraP2 26.3.1"}, "notes": ["A carrier's mass is the harmonic mean over directions.", "The distance to the next band is the least at one k-point, among the states within 0.1 eV of the edge.", "A density-of-states mass is that of one band with both spins which would hold as many carriers.", "The moments are held in their order, which a real crystal may have lost at 300 K. Another order, even of nearly the same energy, can halve or double a heavy mass.", "These masses can depend strongly on the U, and with the same U two codes differed by a quarter in one of our tests. Real carriers in such a crystal may hop as small polarons, which are left out.", "Coordinates of k are in the reciprocal axes of the conventional cell.", "The remaining notes are on the crystal's structure and ground state.", "In our tests on oxides, the gap in r²SCAN with a U missed measured ones by 0.5 eV on average, and was about as often too wide as too narrow.", "r²SCAN+U can choose the wrong magnetic order, or give one to a crystal that really has none."], "caution": "Some of these results are doubtful; see the notes after them.", "values": {"electron_mass_mₑ": 3.8, "electron_masses_by_direction_mₑ": {"along b": 1.6, "along c": 8.3, "along a": 24}, "electron_density_of_states_mass_mₑ": 5.2, "effective_density_of_conduction_states_at_300_K_per_cm3": 3e+20, "conduction_bottom_at": "zone-boundary point k = (0, 0.5, 0.5)", "distance_to_the_next_conduction_band_of_its_spin_eV": 0.0, "distance_to_the_conduction_bottom_of_the_other_spin_eV": 0.81, "hole_mass_mₑ": 4.7, "hole_masses_by_direction_mₑ": {"along b": 3.2, "along a": 5.8, "along c": 6.2}, "hole_density_of_states_mass_mₑ": 3.4, "effective_density_of_valence_states_at_300_K_per_cm3": 1.6e+20, "valence_top_at": "Γ", "distance_to_the_next_valence_band_of_its_spin_eV": 0.0, "distance_to_the_valence_top_of_the_other_spin_eV": 1.25}, "structure": {"cell": {"a": 7.905, "b": 5.876, "c": 10.315}, "sites": [["Rb", "4c", 0.1547, 0.25, 0.0852], ["Ba", "4c", 0.4939, 0.25, 0.8075], ["Mn", "4c", 0.2303, 0.25, 0.4165], ["O", "4c", 0.0171, 0.25, 0.4204], ["O", "4c", 0.303, 0.25, 0.5714], ["O", "8d", 0.2039, 0.5122, 0.8392]], "relaxed_in": "r²SCAN+U (U = 1.7 eV on Mn)", "starting_structure": "a calculated one from the Materials Project"}, "ground_state": {"method": "r²SCAN+U", "program": "dft", "energy_above_hull_meV_per_atom": 0, "magnetic_order": "ferromagnetic", "kind_of_order_is_decided_in_this_method": false}, "notes_on_the_results": {"notes": ["Two bands of one spin meet at the conduction bottom.", "The gap of these bands, 2.09 eV, is well under HSE06's, 3.50, but HSE06 can overstate the gaps of such compounds, so either may be the nearer.", "The remaining notes are on the crystal's structure and ground state.", "The magnetic order is undecided, since the lowest states are too close to rank with confidence.", "The gap depends on the order: in r²SCAN+U and on the same k-points, another state, with opposed spins and no net moment, has a gap that is 0.11 eV wider."], "on_the_method": {"known_error": "We have no test on magnets or on bands as narrow as its electrons' and holes', whose masses depend strongly on the functional and the U, and whose real carriers often hop as small polarons."}}, "run_times": {"this_property": ["r²SCAN+U single point with band energies, 5 runs (28 atoms, 90 k-points, spin-polarised): from 52 s (bands at 30 k-points) to 3.1 min (bands at 320 k-points) on 16 vCPUs (AMD EPYC), summing to 9.5 min.", "BoltzTraP2, band interpolation and Boltzmann transport (28 atoms, 20 bands, 425 irreducible k-points): 8 s on 4 vCPUs (Intel Xeon).", "Together these used 2.5 vCPU-hours."]}}